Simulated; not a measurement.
{"formula": "Ag2PdO2", "space_group": "Immm", "property": "the gap and the moments in a hybrid functional", "method": {"name": "a hybrid functional, starting from the crystal as relaxed in r²SCAN", "program": "dft", "settings": {"hybrid": "B3LYP"}, "run_in": "B3LYP", "as_run": ["The DFT code calculated the crystal as relaxed in r²SCAN, with no atom moved, in B3LYP, which has 20% exact exchange at every range, with parameters fitted to molecules."], "in_general": "Bands and any moments are made self-consistent in the hybrid from the ground state's magnetic order, with atoms held and without spin–orbit coupling. The less a crystal screens, the more exact exchange it needs. In our tests against 125 nonmagnetic solids' measured gaps, HSE06 was mostly nearer where PBE0 gave under 5 eV, which averaged 0.5 too wide. PBE0 was nearer above. Beyond 6.5 eV both fell short. The DFT code gives the levels and the moments, and our own scripts find the band edges among them."}, "notes": ["The DFT code calculated the crystal as relaxed in r²SCAN, with no atom moved, in B3LYP, which has 20% exact exchange at every range, with parameters fitted to molecules."], "structure": {"cell": {"a": 3.01, "b": 4.554, "c": 9.938}, "sites": [["Ag", "4i", 0, 0, 0.3576], ["Pd", "2a", 0, 0, 0], ["O", "4j", 0.5, 0, 0.1392]], "relaxed_in": "r²SCAN", "starting_structure": "a measured one from the Crystallography Open Database"}, "values": {"band_gap_by_B3LYP_in_eV": 1.53}, "notes_on_the_results": {"notes": ["Band gap (B3LYP): 1.53 eV, indirect, from the zone-boundary point k = (0.5, 0.5, 0.5) to Γ. The least direct gap is 2.61 eV, at Γ. r²SCAN's own gap is 0.26 eV, and its least direct gap is 1.13 eV. Here k is in the reciprocal axes of the conventional cell."]}, "run_times": {"this_calculation": ["B3LYP single point (5 atoms, 243 k-points): 12 s on 16 vCPUs (AMD EPYC).", "B3LYP single point with band energies, 2 runs (5 atoms, 243 k-points): 44 s (bands at 4 k-points) and 62 s (bands at 7 k-points) on 16 vCPUs (AMD EPYC).", "Together these used 31 vCPU-minutes."]}}